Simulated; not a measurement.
{"formula": "La9Rh4Ir2", "space_group": "P-3c1", "property": "Bader charges", "method": {"name": "r²SCAN, with Bader's analysis of the density", "program": "our DFT code", "known_error": "In our tests on over 100 crystals, our DFT code's and VASP's mean charges of an element differed by 0.01 e in the median, and by about 0.3 e at most, in perchlorates, where our DFT code's match a calculation with all the electrons."}, "notes": ["A Bader charge is not an oxidation state: in a salt it's usually smaller, and in an alloy it also counts how the atoms share the space.", "Our own script averages the atoms' charges, and gives any maximum of the density on a bond between two like atoms of a non-metal or metalloid to those atoms.", "Electrons between the atoms, as in an electride, count as an atom's unless the density has a maximum there.", "The values leave out spin–orbit coupling."], "structure": {"cell": {"a": 7.198, "c": 19.83}, "sites": [["La", "6f", 0.332, 0, 0.25], ["La", "12g", 0.0002, 0.3318, 0.5834], ["Rh", "4d", "1/3", "2/3", 0.3367], ["Rh", "4d", "1/3", "2/3", 0.4971], ["Ir", "4c", 0, 0, 0.1671]], "relaxed_in": "r²SCAN", "starting_structure": "a calculated one from the Alexandria database"}, "values": {"mean_charges_e": {"La": 1.19, "Rh": -1.71, "Ir": -1.93}, "mean_basin_volumes_Å3": {"La": 27.8, "Rh": 31.8, "Ir": 33.8}}, "ground_state": {"method": "r²SCAN", "program": "our DFT code", "energy_above_hull_meV_per_atom": 27, "magnetic_order": "none"}, "run_times": {"this_property": ["Our DFT code, r²SCAN single point with Bader charges (30 atoms, 144 k-points): 92 s on 16 vCPUs (Intel Xeon)."]}}